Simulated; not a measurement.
{"formula": "TaPd", "space_group": "P4/nmm", "property": "lattice thermal conductivity", "of": {"temperature_K": 300}, "method": {"name": "the phonons' Boltzmann equation with three-phonon, four-phonon and isotope scattering but none by electrons, and wave-like tunnelling between branches, on forces from r²SCAN", "program": "The DFT code, phono3py 4.13 and FourPhonon 1.3, with our own scripts for the force constants", "known_error": "In our test on six metals, against the lattice's part in published calculations that have the electrons' scattering, three came within 15% and three were about 2 to 4 times too high, and four carbides and nitrides that we checked for their high values were 4 to 9 times too high."}, "notes": ["The conductivity is a mean over directions, for the perfect lattice as it is at 0 K, whether or not that survives to this temperature.", "The force constants were fitted to the forces in 96 randomly displaced supercells, without the long-range forces of Born charges, which need a gap.", "In r²SCAN the crystal has no gap, or one of under 0.1 eV. Heat that electrons carry, which is most of a good metal's, is left out, and so is their scattering of phonons. In our test, InAs, InSb and black phosphorus, whose calculated gaps are under 0.1 eV, came within 13% of their measured conductivities. Cu, TiC and θ-TaN came within 15% of the lattice's part in published calculations that have that scattering, but W was 4 times as high. Al was about 2 to 3.5 times as high as published even without it.", "The strongest bonds set the cubic forces' share, which says little of a loosely held atom.", "The carriers' medians are weighted by the heat that each mode carries, and that of the free path needn't be the product of the other two. These medians follow whichever modes still carry the heat, so more scattering can raise them.", "Branches are counted from the lowest at each wavevector.", "The phonons' mesh has 3,971 wavevectors, and a listed mode's share of the heat is that of all its equivalent wavevectors together. The modes nearest Γ also stand for the longer waves that the mesh misses, so their shares, and those of the lowest frequencies, depend on the mesh.", "Tunnelling between branches is in the conductivity, and is left out of the shares of the heat and of the medians. Tunnelling isn't calculated again for any figure in grains, with one isotope or without four-phonon scattering.", "The grains' walls are taken to scatter every phonon.", "The heat capacity and the diffusivity too are the vibrations' alone.", "The supercells' electrons are smeared by 0.2 eV, which weakens any anomaly that comes from the Fermi surface.", "Wavevectors q are in the reciprocal axes of the conventional cell.", "The values leave out spin–orbit coupling."], "structure": {"origin_choice": 2, "cell": {"a": 3.287, "c": 6.068}, "sites": [["Ta", "2c", 0.25, 0.25, 0.1446], ["Pd", "2c", 0.25, 0.25, 0.6307]], "relaxed_in": "r²SCAN", "starting_structure": "a calculated one from the Materials Project"}, "values": {"conductivity_W_per_m_K": 16, "conductivity_by_axis_W_per_m_K": {"a": 18, "b": 18, "c": 13}, "isotopically_pure_conductivity_W_per_m_K": 17, "conductivity_in_100_nm_grains_W_per_m_K": 12, "lattice_thermal_diffusivity_mm2_per_s": 6.7, "isochoric_heat_capacity_MJ_per_m3_K": 2.43, "heat_carriers": {"median_free_path_nm": 21, "median_speed_km_per_s": 2.0, "median_lifetime_ps": 11, "percent_of_heat_capacity_that_carries_half_the_heat": 8.9}, "frequency_below_which_heat_is_carried_cm-1": {"50%": 100, "90%": 154}, "percent_of_heat_by_frequency_cm-1": {"0 to 20": 3, "20 to 40": 14, "40 to 60": 10, "60 to 80": 12, "80 to 100": 11, "100 to 120": 15, "120 to 140": 17, "140 to 160": 12, "160 to 180": 5, "over 180": 1}, "percent_of_heat_by_branch": {"1": 19, "2": 13, "3": 20, "4": 9, "5": 11, "6": 10, "7 to 12": 18}, "modes_that_carry_the_most_heat": [{"branch": 3, "at": "q = (1/19, 0, 0)", "equivalent_wavevectors": 4, "frequency_cm-1": 23, "speed_km_per_s": 4.2, "lifetime_ps": 250, "percent_of_heat": 3.4}, {"branch": 3, "at": "q = (1/19, 0, 1/11)", "equivalent_wavevectors": 8, "frequency_cm-1": 35, "speed_km_per_s": 4.7, "lifetime_ps": 40, "percent_of_heat": 1.2}, {"branch": 3, "at": "q = (2/19, 0, 0)", "equivalent_wavevectors": 4, "frequency_cm-1": 45, "speed_km_per_s": 4.2, "lifetime_ps": 79, "percent_of_heat": 0.7}, {"branch": 3, "at": "q = (0, 0, 1/11)", "equivalent_wavevectors": 2, "frequency_cm-1": 22, "speed_km_per_s": 4.3, "lifetime_ps": 110, "percent_of_heat": 0.7}, {"branch": 3, "at": "q = (1/19, 1/19, 1/11)", "equivalent_wavevectors": 8, "frequency_cm-1": 45, "speed_km_per_s": 4.9, "lifetime_ps": 24, "percent_of_heat": 0.7}, {"branch": 1, "at": "q = (2/19, 1/19, 0)", "equivalent_wavevectors": 8, "frequency_cm-1": 21, "speed_km_per_s": 3.6, "lifetime_ps": 50, "percent_of_heat": 0.7}, {"branch": 3, "at": "q = (1/19, 1/19, 0)", "equivalent_wavevectors": 4, "frequency_cm-1": 38, "speed_km_per_s": 4.9, "lifetime_ps": 41, "percent_of_heat": 0.7}, {"branch": 2, "at": "q = (1/19, 0, 0)", "equivalent_wavevectors": 4, "frequency_cm-1": 15, "speed_km_per_s": 2.8, "lifetime_ps": 100, "percent_of_heat": 0.6}], "heat_capacity_weighted_anharmonic_linewidth_percent_of_frequency": 0.62, "cubic_forces_at_classical_thermal_displacements_percent_of_harmonic": 12, "four_phonon_percent_of_heat_carrying_phonons_scattering": 9, "tunnelling_percent_of_conductivity": 1}, "ground_state": {"method": "r²SCAN", "program": "dft", "energy_above_hull_meV_per_atom": 0, "magnetic_order": "none"}, "notes_on_the_results": {"notes": ["The conductivity would be 11% higher without four-phonon scattering, and 5% lower in the relaxation-time approximation.", "Our own correction for the longest sound waves, which phono3py's mesh samples poorly, gives 4% of the conductivity.", "A separate calculation of its harmonic spectrum, by frozen waves, found no imaginary mode at its own wavevectors."]}, "run_times": {"this_property": ["Drawing of randomly displaced supercells: 1 s on 4 vCPUs (AMD EPYC).", "r²SCAN single point, 88 runs: from 9 s (20 atoms, 48 k-points) to 75 s (32 atoms, 100 k-points) on 16 vCPUs, summing to 43 min.", "r²SCAN single point, 12 runs (16 atoms): from 27 s (4×4×4 k-mesh) to 52 s (72 k-points) on 4 vCPUs (AMD EPYC), summing to 8.2 min.", "phono3py and FourPhonon, phonon Boltzmann transport with three-phonon scattering and randomly sampled four-phonon processes, after a fit of force constants to given forces (4 atoms, 3,971 three-phonon q-points): 4.8 min on 16 vCPUs (AMD EPYC).", "Together these used 13 vCPU-hours."]}}